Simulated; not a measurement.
{"formula": "CuSnF6", "space_group": "P-1", "property": "altermagnetism and spin splitting", "method": {"name": "r²SCAN", "program": "dft", "known_error": "Its classing of a given order agreed with a second analysis for all 137 antiferromagnets in our tests, so it is as sure as the calculated order and structure."}, "notes": ["The values leave out spin–orbit coupling.", "The remaining notes are on the crystal's structure and ground state.", "r²SCAN can choose the wrong magnetic order, or give one to a crystal that really has none."], "caution": "The crystal's structure or ground state is in some doubt; see the notes after the results.", "values": {"is_altermagnet": false, "largest_spin_moment_within_a_sphere_μB": 0.8}, "structure": {"cell": {"a": 5.023, "b": 5.081, "c": 5.404, "alpha": 63.18, "beta": 89.67, "gamma": 62.08}, "sites": [["Cu", "1a", 0, 0, 0], ["Sn", "1f", 0.5, 0, 0.5], ["F", "2i", 0.1212, 0.1247, 0.2484], ["F", "2i", 0.2434, 0.1371, 0.7518], ["F", "2i", 0.4057, 0.4703, 0.2645]], "relaxed_in": "r²SCAN", "starting_structure": "a measured one from the Crystallography Open Database"}, "ground_state": {"method": "r²SCAN", "program": "dft", "energy_above_hull_meV_per_atom": 0, "magnetic_order": "antiferromagnetic"}, "notes_on_the_results": {"notes": ["In the calculated order, spins are parallel out to 5.02 Å, and opposed in all of the Cu–Cu pairs at 5.08 Å and in all at 5.21 Å. The real crystal's pattern can be another.", "It isn't an altermagnet, since a translation takes one spin's atoms to the other's, which makes the two spins' bands the same at every k-point. None of the orders that were searched is one.", "The remaining notes are on the crystal's structure and ground state.", "Without a U, the gap in r²SCAN of a compound with moments on an open d shell can be several times too narrow."]}}